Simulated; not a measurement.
{"material": "amorphous Hf₀.₅Pr₀.₅O₁.₂₇N₀.₃₂ on GaN", "family": "amorphous insulators on GaN and silicon carbide", "design": {"channel": "GaN", "host": "Hf", "guest": "Pr", "share": 0.5, "nitrogen": 0.2}, "what": "one periodic stack of amorphous Hf₀.₅Pr₀.₅O₁.₂₇N₀.₃₂ and GaN(0001), with two interfaces", "formula": "Ga120Hf20Pr20H18N134O58", "method": "Quenched from the melt with the learned potential PET-MAD, and partly relaxed in r²SCAN (our DFT code) with the channel's inner planes held. The barriers use this stack's line-up, HSE06 edges for the channel, and dielectric-dependent PBE0 edges for the vibrating glass. The channel is two mirrored halves, whose backs are capped with hydrogen and face each other across a gap.", "check_against_measurements": {"summary": "Barriers for holes were compared with 18 photoemission values from three groups, mostly of simple oxides on GaN. A change of insulator within one group's values was 0.63 eV off, against 1.03 eV for predicting no change, but among the metal oxides alone it was hardly better than predicting no change. Barriers for electrons failed the same check (1.6 eV off, no better than no change), and oxynitrides, the interface's own dipole and the other properties are unchecked.", "properties": {"barrier for holes": {"bar": "missed, with an error in a change of 0.63 eV, where 0.5 was allowed and predicting no change gives 1.03", "least_change_taken_as_resolved": "0.65 eV"}}, "failed": {"barrier for electrons": "an error in a change of 1.63 eV, against a bar of 0.50 and 1.60 for predicting no change"}}, "known_limit": "Against 12 measured cases on GaN and SiC, ten of this method's conduction edges were within about 0.8 eV, as often high as low. MgO's was about 3 eV too low, and that of an oxide of Al and Ti 1.5 eV too high. So a change in the barrier for electrons between insulators was no better than predicting none. Where our DFT code holds a lanthanide's 4f shell in the core, it uses pslibrary's PAW files with an added f projector. That projector was set by agreement with VASP, so a repeat in VASP isn't wholly independent.", "caveats": ["The learned potential treated Pr as La. DFT has Pr with its 4f shell in the core, so the edges leave out any 4f levels.", "By our own rule, a cell is partly crystallised if its cations' strongest Bragg peak is over half a perfect crystal's. Glassy ones have 0.15 to 0.4 of it, and some lie between.", "The hybrid's gaps of these glasses can miss those of real films by about 2 eV either way. Silica's is 9.9 eV against a measured 8.9 (Afanas'ev and Stesmans, 2000), and MgO's barriers on GaN are 2.3 eV for holes and 0.1 for electrons, against a measured 1.2 and 2.8 (Supardan and colleagues, 2019)."], "against_photoemission": "This very pair wasn't compared. In the check's HfO₂ on GaN, the barrier for holes is 0.31 eV above the median of 2 series of measurements (whose values span 1.3 eV). Nitrogen moves the valence edge, and this design may miss by another amount.", "quench_ps": 13.8, "partly_crystallised": false, "strongest_bragg_peak_of_the_cations": 0.262, "barriers_ev": {"electrons": 1.327, "holes": -0.203}, "r2scan_gap_at_one_k_point_ev": 1.781, "largest_force_left_ev_angstrom": 0.496, "structure_from_learned_potential": {"lattice_angstrom": [[9.567, 5.524, 0.0], [-9.567, 5.524, 0.0], [0.0, 0.0, 47.242]], "sites_fractional": [["Ga", 0.0078, 0.5037, 0.5941], ["Ga", 0.1581, 0.8366, 0.5935], ["Ga", 0.994, 0.9984, 0.5947], ["Ga", 0.1637, 0.3303, 0.5922], ["Ga", 0.335, 0.669, 0.593], ["Ga", 0.3302, 0.1637, 0.5847], ["Ga", 0.4953, 0.5039, 0.5968], ["Ga", 0.6694, 0.8348, 0.5941], ["Ga", 0.4952, 0.9996, 0.5954], ["Ga", 0.6677, 0.3316, 0.5869], ["Ga", 0.8254, 0.6527, 0.5943], ["Ga", 0.829, 0.1691, 0.5994], ["N", 0.1673, 0.6731, 0.58], ["N", 0.3307, 0.9975, 0.579], ["N", 0.163, 0.1628, 0.5795], ["N", 0.3308, 0.4976, 0.5795], ["N", 0.5028, 0.8383, 0.5805], ["N", 0.4996, 0.3354, 0.582], ["N", 0.6635, 0.662, 0.5806], ["N", 0.8317, 0.0063, 0.5812], ["N", 0.6623, 0.1627, 0.5807], ["N", 0.8365, 0.4948, 0.5792], ["N", 0.9879, 0.828, 0.5805], ["N", 0.9954, 0.3307, 0.5811], ["Ga", 0.167, 0.6673, 0.5389], ["Ga", 0.3333, 0.9968, 0.5376], ["Ga", 0.1631, 0.1658, 0.5376], ["Ga", 0.3333, 0.5, 0.5388], ["Ga", 0.5009, 0.8339, 0.5393], ["Ga", 0.5009, 0.3363, 0.5376], ["Ga", 0.6665, 0.6666, 0.5394], ["Ga", 0.8327, 0.0014, 0.5399], ["Ga", 0.6669, 0.1635, 0.5388], ["Ga", 0.8361, 0.5017, 0.5378], ["Ga", 0.9981, 0.8328, 0.5392], ["Ga", 0.998, 0.3325, 0.5396], ["N", 0.0, 0.5, 0.5254], ["N", 0.1667, 0.8333, 0.5254], ["N", 0.0, 0.0, 0.5254], ["N", 0.1667, 0.3333, 0.5254], ["N", 0.3333, 0.6667, 0.5254], ["N", 0.3333, 0.1667, 0.5254], ["N", 0.5, 0.5, 0.5254], ["N", 0.6667, 0.8333, 0.5254], ["N", 0.5, 0.0, 0.5254], ["N", 0.6667, 0.3333, 0.5254], ["N", 0.8333, 0.6667, 0.5254], ["N", 0.8333, 0.1667, 0.5254], ["Ga", 0.0, 0.5, 0.484], ["Ga", 0.1667, 0.8333, 0.484], ["Ga", 0.0, 0.0, 0.484], ["Ga", 0.1667, 0.3333, 0.484], ["Ga", 0.3333, 0.6667, 0.484], ["Ga", 0.3333, 0.1667, 0.484], ["Ga", 0.5, 0.5, 0.484], ["Ga", 0.6667, 0.8333, 0.484], ["Ga", 0.5, 0.0, 0.484], ["Ga", 0.6667, 0.3333, 0.484], ["Ga", 0.8333, 0.6667, 0.484], ["Ga", 0.8333, 0.1667, 0.484], ["N", 0.1667, 0.6667, 0.4704], ["N", 0.3333, 1.0, 0.4704], ["N", 0.1667, 0.1667, 0.4704], ["N", 0.3333, 0.5, 0.4704], ["N", 0.5, 0.8333, 0.4704], ["N", 0.5, 0.3333, 0.4704], ["N", 0.6667, 0.6667, 0.4704], ["N", 0.8333, 1.0, 0.4704], ["N", 0.6667, 0.1667, 0.4704], ["N", 0.8333, 0.5, 0.4704], ["N", 0.0, 0.8333, 0.4704], ["N", 1.0, 0.3333, 0.4704], ["Ga", 0.1667, 0.6667, 0.429], ["Ga", 0.3333, 1.0, 0.429], ["Ga", 0.1667, 0.1667, 0.429], ["Ga", 0.3333, 0.5, 0.429], ["Ga", 0.5, 0.8333, 0.429], ["Ga", 0.5, 0.3333, 0.429], ["Ga", 0.6667, 0.6667, 0.429], ["Ga", 0.8333, 1.0, 0.429], ["Ga", 0.6667, 0.1667, 0.429], ["Ga", 0.8333, 0.5, 0.429], ["Ga", 0.0, 0.8333, 0.429], ["Ga", 1.0, 0.3333, 0.429], ["N", 0.0, 0.5, 0.4154], ["N", 0.1667, 0.8333, 0.4154], ["N", 0.0, 0.0, 0.4154], ["N", 0.1667, 0.3333, 0.4154], ["N", 0.3333, 0.6667, 0.4154], ["N", 0.3333, 0.1667, 0.4154], ["N", 0.5, 0.5, 0.4154], ["N", 0.6667, 0.8333, 0.4154], ["N", 0.5, 0.0, 0.4154], ["N", 0.6667, 0.3333, 0.4154], ["N", 0.8333, 0.6667, 0.4154], ["N", 0.8333, 0.1667, 0.4154], ["Ga", 0.0, 0.5, 0.374], ["Ga", 0.1667, 0.8333, 0.374], ["Ga", 0.0, 0.0, 0.374], ["Ga", 0.1667, 0.3333, 0.374], ["Ga", 0.3333, 0.6667, 0.374], ["Ga", 0.3333, 0.1667, 0.374], ["Ga", 0.5, 0.5, 0.374], ["Ga", 0.6667, 0.8333, 0.374], ["Ga", 0.5, 0.0, 0.374], ["Ga", 0.6667, 0.3333, 0.374], ["Ga", 0.8333, 0.6667, 0.374], ["Ga", 0.8333, 0.1667, 0.374], ["N", 0.1667, 0.6667, 0.3605], ["N", 0.3333, 1.0, 0.3605], ["N", 0.1667, 0.1667, 0.3605], ["N", 0.3333, 0.5, 0.3605], ["N", 0.5, 0.8333, 0.3605], ["N", 0.5, 0.3333, 0.3605], ["N", 0.6667, 0.6667, 0.3605], ["N", 0.8333, 1.0, 0.3605], ["N", 0.6667, 0.1667, 0.3605], ["N", 0.8333, 0.5, 0.3605], ["N", 0.0, 0.8333, 0.3605], ["N", 1.0, 0.3333, 0.3605], ["H", 0.3333, 1.0, 0.3389], ["H", 0.1667, 0.1667, 0.3389], ["H", 0.3333, 0.5, 0.3389], ["H", 0.5, 0.8333, 0.3389], ["H", 0.6667, 0.6667, 0.3389], ["H", 0.6667, 0.1667, 0.3389], ["H", 0.8333, 0.5, 0.3389], ["H", 0.0, 0.8333, 0.3389], ["H", 1.0, 0.3333, 0.3389], ["Ga", 0.9929, 0.5015, 0.9997], ["Ga", 0.1679, 0.8377, 0.0002], ["Ga", 0.9959, 0.9954, 0.9995], ["Ga", 0.1631, 0.3379, 0.0007], ["Ga", 0.3304, 0.6699, 0.9963], ["Ga", 0.3228, 0.1709, 0.9972], ["Ga", 0.5026, 0.5034, 0.0004], ["Ga", 0.6602, 0.8352, 0.0005], ["Ga", 0.4932, 0.0029, 0.0007], ["Ga", 0.6589, 0.3306, 0.0017], ["Ga", 0.8332, 0.6644, 0.9976], ["Ga", 0.8312, 0.1658, 0.0078], ["N", 0.1636, 0.6651, 0.0123], ["N", 0.3314, 0.0087, 0.0136], ["N", 0.1587, 0.1672, 0.0135], ["N", 0.3334, 0.5053, 0.013], ["N", 0.4927, 0.8352, 0.0133], ["N", 0.4927, 0.3318, 0.0136], ["N", 0.6695, 0.6714, 0.0131], ["N", 0.8307, 0.9989, 0.0145], ["N", 0.6631, 0.1652, 0.0142], ["N", 0.8266, 0.4982, 0.0137], ["N", 0.9971, 0.8301, 0.0135], ["N", 0.995, 0.3364, 0.0143], ["Ga", 0.1673, 0.6667, 0.0542], ["Ga", 0.3328, 0.0018, 0.0548], ["Ga", 0.1663, 0.1664, 0.0546], ["Ga", 0.3343, 0.5019, 0.0544], ["Ga", 0.4982, 0.8326, 0.0547], ["Ga", 0.4976, 0.3326, 0.0548], ["Ga", 0.6678, 0.667, 0.0546], ["Ga", 0.8336, 0.998, 0.056], ["Ga", 0.6646, 0.1663, 0.0562], ["Ga", 0.8329, 0.5008, 0.055], ["Ga", 0.9994, 0.8322, 0.0546], ["Ga", 0.0014, 0.3356, 0.056], ["N", 0.0, 0.5, 0.0685], ["N", 0.1667, 0.8333, 0.0685], ["N", 0.0, 0.0, 0.0685], ["N", 0.1667, 0.3333, 0.0685], ["N", 0.3333, 0.6667, 0.0685], ["N", 0.3333, 0.1667, 0.0685], ["N", 0.5, 0.5, 0.0685], ["N", 0.6667, 0.8333, 0.0685], ["N", 0.5, 0.0, 0.0685], ["N", 0.6667, 0.3333, 0.0685], ["N", 0.8333, 0.6667, 0.0685], ["N", 0.8333, 0.1667, 0.0685], ["Ga", 0.0, 0.5, 0.11], ["Ga", 0.1667, 0.8333, 0.11], ["Ga", 0.0, 0.0, 0.11], ["Ga", 0.1667, 0.3333, 0.11], ["Ga", 0.3333, 0.6667, 0.11], ["Ga", 0.3333, 0.1667, 0.11], ["Ga", 0.5, 0.5, 0.11], ["Ga", 0.6667, 0.8333, 0.11], ["Ga", 0.5, 0.0, 0.11], ["Ga", 0.6667, 0.3333, 0.11], ["Ga", 0.8333, 0.6667, 0.11], ["Ga", 0.8333, 0.1667, 0.11], ["N", 0.1667, 0.6667, 0.1235], ["N", 0.3333, 1.0, 0.1235], ["N", 0.1667, 0.1667, 0.1235], ["N", 0.3333, 0.5, 0.1235], ["N", 0.5, 0.8333, 0.1235], ["N", 0.5, 0.3333, 0.1235], ["N", 0.6667, 0.6667, 0.1235], ["N", 0.8333, 1.0, 0.1235], ["N", 0.6667, 0.1667, 0.1235], ["N", 0.8333, 0.5, 0.1235], ["N", 0.0, 0.8333, 0.1235], ["N", 1.0, 0.3333, 0.1235], ["Ga", 0.1667, 0.6667, 0.1649], ["Ga", 0.3333, 1.0, 0.1649], ["Ga", 0.1667, 0.1667, 0.1649], ["Ga", 0.3333, 0.5, 0.1649], ["Ga", 0.5, 0.8333, 0.1649], ["Ga", 0.5, 0.3333, 0.1649], ["Ga", 0.6667, 0.6667, 0.1649], ["Ga", 0.8333, 1.0, 0.1649], ["Ga", 0.6667, 0.1667, 0.1649], ["Ga", 0.8333, 0.5, 0.1649], ["Ga", 0.0, 0.8333, 0.1649], ["Ga", 1.0, 0.3333, 0.1649], ["N", 0.0, 0.5, 0.1785], ["N", 0.1667, 0.8333, 0.1785], ["N", 0.0, 0.0, 0.1785], ["N", 0.1667, 0.3333, 0.1785], ["N", 0.3333, 0.6667, 0.1785], ["N", 0.3333, 0.1667, 0.1785], ["N", 0.5, 0.5, 0.1785], ["N", 0.6667, 0.8333, 0.1785], ["N", 0.5, 0.0, 0.1785], ["N", 0.6667, 0.3333, 0.1785], ["N", 0.8333, 0.6667, 0.1785], ["N", 0.8333, 0.1667, 0.1785], ["Ga", 0.0, 0.5, 0.2199], ["Ga", 0.1667, 0.8333, 0.2199], ["Ga", 0.0, 0.0, 0.2199], ["Ga", 0.1667, 0.3333, 0.2199], ["Ga", 0.3333, 0.6667, 0.2199], ["Ga", 0.3333, 0.1667, 0.2199], ["Ga", 0.5, 0.5, 0.2199], ["Ga", 0.6667, 0.8333, 0.2199], ["Ga", 0.5, 0.0, 0.2199], ["Ga", 0.6667, 0.3333, 0.2199], ["Ga", 0.8333, 0.6667, 0.2199], ["Ga", 0.8333, 0.1667, 0.2199], ["N", 0.1667, 0.6667, 0.2335], ["N", 0.3333, 1.0, 0.2335], ["N", 0.1667, 0.1667, 0.2335], ["N", 0.3333, 0.5, 0.2335], ["N", 0.5, 0.8333, 0.2335], ["N", 0.5, 0.3333, 0.2335], ["N", 0.6667, 0.6667, 0.2335], ["N", 0.8333, 1.0, 0.2335], ["N", 0.6667, 0.1667, 0.2335], ["N", 0.8333, 0.5, 0.2335], ["N", 0.0, 0.8333, 0.2335], ["N", 1.0, 0.3333, 0.2335], ["H", 0.3333, 1.0, 0.255], ["H", 0.1667, 0.1667, 0.255], ["H", 0.3333, 0.5, 0.255], ["H", 0.5, 0.8333, 0.255], ["H", 0.6667, 0.6667, 0.255], ["H", 0.6667, 0.1667, 0.255], ["H", 0.8333, 0.5, 0.255], ["H", 0.0, 0.8333, 0.255], ["H", 1.0, 0.3333, 0.255], ["O", 0.3358, 0.8949, 0.755], ["N", 0.4704, 0.4349, 0.7372], ["O", 0.0292, 0.2322, 0.7478], ["O", 0.8173, 0.5934, 0.6315], ["O", 0.6359, 0.6026, 0.855], ["N", 0.1548, 0.355, 0.9613], ["Pr", 0.3641, 0.1669, 0.6621], ["Hf", 0.5181, 0.8713, 0.9401], ["N", 0.1943, 0.0638, 0.7654], ["O", 0.0607, 0.8458, 0.8758], ["O", 0.0494, 0.6223, 0.7468], ["N", 0.664, 0.8595, 0.9608], ["Hf", 0.0248, 0.3987, 0.9315], ["O", 0.0964, 0.5061, 0.7941], ["N", 0.8356, 0.6532, 0.9562], ["N", 0.3442, 0.6663, 0.6319], ["O", 0.1997, 0.8527, 0.9624], ["Hf", 0.35, 0.5043, 0.9435], ["O", 0.2804, 0.3883, 0.7879], ["Pr", 0.8404, 0.9726, 0.7343], ["Pr", 0.5238, 0.0491, 0.8642], ["O", 0.8545, 0.1619, 0.8652], ["O", 0.903, 0.637, 0.8383], ["Hf", 0.1121, 0.1636, 0.9412], ["Pr", 0.8563, 0.4172, 0.8635], ["Hf", 0.2191, 0.6851, 0.7726], ["O", 0.4976, 0.0188, 0.9601], ["Pr", 0.721, 0.5956, 0.7227], ["O", 0.6826, 0.8158, 0.6324], ["N", 0.8056, 0.8509, 0.902], ["Hf", 0.4594, 0.5611, 0.7657], ["O", 0.7731, 0.5655, 0.896], ["O", 0.2887, 0.9716, 0.6922], ["O", 0.9689, 0.9536, 0.6992], ["O", 0.8422, 0.3674, 0.9117], ["O", 0.6121, 0.7541, 0.7457], ["O", 0.9921, 0.0116, 0.6331], ["O", 0.6622, 0.6944, 0.6854], ["O", 0.1129, 0.5865, 0.9057], ["Pr", 0.2752, 0.8099, 0.6574], ["Pr", 0.1622, 0.7516, 0.8412], ["Hf", 0.3072, 0.0012, 0.7884], ["O", 0.4832, 0.5031, 0.6354], ["O", 0.6385, 0.2847, 0.8465], ["Pr", 0.1936, 0.1046, 0.8642], ["O", 0.0632, 0.1057, 0.9006], ["Hf", 0.1081, 0.1713, 0.7809], ["O", 0.8849, 0.7841, 0.7491], ["O", 0.3141, 0.0122, 0.8328], ["O", 0.3398, 0.5787, 0.6843], ["O", 0.9594, 0.4871, 0.9604], ["Hf", 0.6344, 0.0826, 0.6655], ["Pr", 0.5251, 0.3676, 0.8192], ["N", 0.3, 0.1774, 0.9562], ["Pr", 0.4686, 0.8099, 0.7219], ["Hf", 0.2604, 0.5632, 0.8818], ["O", 0.4699, 0.0213, 0.6339], ["Hf", 0.8577, 0.0852, 0.825], ["O", 0.0446, 0.5224, 0.6334], ["O", 0.4118, 0.3194, 0.8634], ["O", 0.1228, 0.8045, 0.7954], ["N", 0.3203, 0.6133, 0.7476], ["N", 0.3519, 0.6807, 0.9546], ["Pr", 0.8517, 0.4398, 0.6651], ["O", 0.3447, 0.7523, 0.8082], ["Hf", 0.7594, 0.4596, 0.9363], ["O", 0.9183, 0.6496, 0.6911], ["Pr", 0.4949, 0.2353, 0.7354], ["O", 0.3663, 0.7664, 0.8695], ["Pr", 0.978, 0.1471, 0.6676], ["O", 0.2379, 0.2379, 0.6862], ["N", 0.9821, 0.9792, 0.9594], ["O", 0.1909, 0.3983, 0.9093], ["Pr", 0.5276, 0.7396, 0.8329], ["O", 0.0961, 0.4941, 0.8528], ["Hf", 0.8367, 0.0533, 0.8997], ["O", 0.1586, 0.8801, 0.6309], ["O", 0.447, 0.575, 0.9034], ["O", 0.8901, 0.256, 0.8049], ["O", 0.9189, 0.1854, 0.9318], ["O", 0.9027, 0.006, 0.7861], ["Pr", 0.1001, 0.8544, 0.726], ["O", 0.3312, 0.5103, 0.8454], ["Hf", 0.5437, 0.4763, 0.8875], ["Pr", 0.0894, 0.7724, 0.9259], ["O", 0.644, 0.9768, 0.8305], ["O", 0.375, 0.0513, 0.9022], ["O", 0.157, 0.3149, 0.6313], ["O", 0.5609, 0.3463, 0.9158], ["O", 0.6394, 0.3041, 0.9628], ["Hf", 0.452, 0.1607, 0.9377], ["O", 0.482, 0.1928, 0.7848], ["O", 0.7213, 0.386, 0.7427], ["O", 0.5057, 0.8646, 0.6743], ["O", 0.6237, 0.9816, 0.9043], ["N", 0.0923, 0.1931, 0.8257], ["Pr", 0.8801, 0.7954, 0.6578], ["O", 0.6015, 0.6026, 0.7973], ["N", 0.8014, 0.1834, 0.6387], ["O", 0.7548, 0.0633, 0.6983], ["N", 0.5928, 0.2347, 0.6799], ["Hf", 0.8052, 0.8155, 0.9439], ["Pr", 0.882, 0.7728, 0.7976], ["Hf", 0.1581, 0.4046, 0.8214], ["O", 0.8454, 0.8798, 0.8385], ["Hf", 0.1928, 0.4842, 0.6511], ["O", 0.0489, 0.391, 0.683], ["Pr", 0.9154, 0.3822, 0.7615], ["Hf", 0.5188, 0.6797, 0.6561], ["O", 0.5096, 0.5083, 0.9615], ["Pr", 0.2329, 0.3907, 0.7176], ["Hf", 0.846, 0.7488, 0.8696]]}, "structure_after_r2scan": {"lattice_angstrom": [[9.567, 5.524, 0.0], [-9.567, 5.524, 0.0], [0.0, 0.0, 47.242]], "sites_fractional": [["Ga", 0.009, 0.5046, 0.5953], ["Ga", 0.1613, 0.8391, 0.5945], ["Ga", 0.9949, 0.9989, 0.5956], ["Ga", 0.1652, 0.331, 0.5926], ["Ga", 0.3358, 0.6681, 0.5935], ["Ga", 0.3313, 0.1641, 0.5852], ["Ga", 0.4972, 0.5045, 0.5966], ["Ga", 0.6716, 0.8348, 0.5943], ["Ga", 0.4978, 0.9994, 0.5957], ["Ga", 0.67, 0.3322, 0.5882], ["Ga", 0.8272, 0.6523, 0.5953], ["Ga", 0.8321, 0.17, 0.6002], ["N", 0.1681, 0.6739, 0.5805], ["N", 0.3335, 0.9987, 0.5792], ["N", 0.1639, 0.163, 0.5797], ["N", 0.3323, 0.4971, 0.5794], ["N", 0.5043, 0.8377, 0.5807], ["N", 0.5012, 0.3355, 0.5817], ["N", 0.6663, 0.6624, 0.5806], ["N", 0.8337, 0.0068, 0.5814], ["N", 0.6644, 0.1633, 0.581], ["N", 0.8383, 0.4953, 0.5796], ["N", 0.9904, 0.8288, 0.5812], ["N", 0.9976, 0.3328, 0.5813], ["Ga", 0.1668, 0.6674, 0.5395], ["Ga", 0.3335, 0.9968, 0.538], ["Ga", 0.1632, 0.1659, 0.538], ["Ga", 0.3334, 0.5, 0.539], ["Ga", 0.5012, 0.8339, 0.5396], ["Ga", 0.5013, 0.3365, 0.538], ["Ga", 0.667, 0.6668, 0.5397], ["Ga", 0.8331, 0.0016, 0.5402], ["Ga", 0.6672, 0.1638, 0.5393], ["Ga", 0.8364, 0.5017, 0.5383], ["Ga", 0.9982, 0.8328, 0.5399], ["Ga", 0.998, 0.3327, 0.5401], ["N", 0.0, 0.5, 0.5254], ["N", 0.1667, 0.8333, 0.5254], ["N", 0.0, 0.0, 0.5254], ["N", 0.1667, 0.3333, 0.5254], ["N", 0.3333, 0.6667, 0.5254], ["N", 0.3333, 0.1667, 0.5254], ["N", 0.5, 0.5, 0.5254], ["N", 0.6667, 0.8333, 0.5254], ["N", 0.5, 0.0, 0.5254], ["N", 0.6667, 0.3333, 0.5254], ["N", 0.8333, 0.6667, 0.5254], ["N", 0.8333, 0.1667, 0.5254], ["Ga", 0.0, 0.5, 0.484], ["Ga", 0.1667, 0.8333, 0.484], ["Ga", 0.0, 0.0, 0.484], ["Ga", 0.1667, 0.3333, 0.484], ["Ga", 0.3333, 0.6667, 0.484], ["Ga", 0.3333, 0.1667, 0.484], ["Ga", 0.5, 0.5, 0.484], ["Ga", 0.6667, 0.8333, 0.484], ["Ga", 0.5, 0.0, 0.484], ["Ga", 0.6667, 0.3333, 0.484], ["Ga", 0.8333, 0.6667, 0.484], ["Ga", 0.8333, 0.1667, 0.484], ["N", 0.1667, 0.6667, 0.4704], ["N", 0.3333, 1.0, 0.4704], ["N", 0.1667, 0.1667, 0.4704], ["N", 0.3333, 0.5, 0.4704], ["N", 0.5, 0.8333, 0.4704], ["N", 0.5, 0.3333, 0.4704], ["N", 0.6667, 0.6667, 0.4704], ["N", 0.8333, 1.0, 0.4704], ["N", 0.6667, 0.1667, 0.4704], ["N", 0.8333, 0.5, 0.4704], ["N", 0.0, 0.8333, 0.4704], ["N", 1.0, 0.3333, 0.4704], ["Ga", 0.1667, 0.6667, 0.429], ["Ga", 0.3333, 1.0, 0.429], ["Ga", 0.1667, 0.1667, 0.429], ["Ga", 0.3333, 0.5, 0.429], ["Ga", 0.5, 0.8333, 0.429], ["Ga", 0.5, 0.3333, 0.429], ["Ga", 0.6667, 0.6667, 0.429], ["Ga", 0.8333, 1.0, 0.429], ["Ga", 0.6667, 0.1667, 0.429], ["Ga", 0.8333, 0.5, 0.429], ["Ga", 0.0, 0.8333, 0.429], ["Ga", 1.0, 0.3333, 0.429], ["N", 0.0, 0.5, 0.4154], ["N", 0.1667, 0.8333, 0.4154], ["N", 0.0, 0.0, 0.4154], ["N", 0.1667, 0.3333, 0.4154], ["N", 0.3333, 0.6667, 0.4154], ["N", 0.3333, 0.1667, 0.4154], ["N", 0.5, 0.5, 0.4154], ["N", 0.6667, 0.8333, 0.4154], ["N", 0.5, 0.0, 0.4154], ["N", 0.6667, 0.3333, 0.4154], ["N", 0.8333, 0.6667, 0.4154], ["N", 0.8333, 0.1667, 0.4154], ["Ga", 0.0, 0.5, 0.374], ["Ga", 0.1667, 0.8333, 0.374], ["Ga", 0.0, 0.0, 0.374], ["Ga", 0.1667, 0.3333, 0.374], ["Ga", 0.3333, 0.6667, 0.374], ["Ga", 0.3333, 0.1667, 0.374], ["Ga", 0.5, 0.5, 0.374], ["Ga", 0.6667, 0.8333, 0.374], ["Ga", 0.5, 0.0, 0.374], ["Ga", 0.6667, 0.3333, 0.374], ["Ga", 0.8333, 0.6667, 0.374], ["Ga", 0.8333, 0.1667, 0.374], ["N", 0.1667, 0.6667, 0.3605], ["N", 0.3333, 1.0, 0.3605], ["N", 0.1667, 0.1667, 0.3605], ["N", 0.3333, 0.5, 0.3605], ["N", 0.5, 0.8333, 0.3605], ["N", 0.5, 0.3333, 0.3605], ["N", 0.6667, 0.6667, 0.3605], ["N", 0.8333, 1.0, 0.3605], ["N", 0.6667, 0.1667, 0.3605], ["N", 0.8333, 0.5, 0.3605], ["N", 0.0, 0.8333, 0.3605], ["N", 1.0, 0.3333, 0.3605], ["H", 0.3333, 1.0, 0.3389], ["H", 0.1667, 0.1667, 0.3389], ["H", 0.3333, 0.5, 0.3389], ["H", 0.5, 0.8333, 0.3389], ["H", 0.6667, 0.6667, 0.3389], ["H", 0.6667, 0.1667, 0.3389], ["H", 0.8333, 0.5, 0.3389], ["H", 0.0, 0.8333, 0.3389], ["H", 1.0, 0.3333, 0.3389], ["Ga", 0.9983, 0.5038, 0.9993], ["Ga", 0.1729, 0.8399, 0.9992], ["Ga", 0.001, 0.9976, 0.9991], ["Ga", 0.1671, 0.3386, 0.0007], ["Ga", 0.3358, 0.6718, 0.9959], ["Ga", 0.3283, 0.1722, 0.997], ["Ga", 0.5073, 0.5043, 0.0015], ["Ga", 0.6645, 0.8358, 0.0], ["Ga", 0.4974, 0.0022, 0.0], ["Ga", 0.6633, 0.3317, 0.0019], ["Ga", 0.8378, 0.6664, 0.9972], ["Ga", 0.8344, 0.1663, 0.0071], ["N", 0.1684, 0.6673, 0.0121], ["N", 0.3367, 0.0099, 0.0133], ["N", 0.164, 0.1684, 0.0135], ["N", 0.3374, 0.5068, 0.0133], ["N", 0.4976, 0.8363, 0.0132], ["N", 0.4973, 0.3321, 0.014], ["N", 0.6745, 0.6733, 0.0134], ["N", 0.8349, 0.0002, 0.0143], ["N", 0.6663, 0.1653, 0.0141], ["N", 0.8313, 0.4997, 0.0135], ["N", 0.0024, 0.8322, 0.0132], ["N", 0.998, 0.3376, 0.014], ["Ga", 0.168, 0.6672, 0.0538], ["Ga", 0.3333, 0.0018, 0.0544], ["Ga", 0.1668, 0.1665, 0.0545], ["Ga", 0.3344, 0.5022, 0.0544], ["Ga", 0.4987, 0.8329, 0.0544], ["Ga", 0.4981, 0.3324, 0.0549], ["Ga", 0.6687, 0.6677, 0.0545], ["Ga", 0.8339, 0.9981, 0.0556], ["Ga", 0.6648, 0.166, 0.0558], ["Ga", 0.8335, 0.5012, 0.0547], ["Ga", 0.0001, 0.8325, 0.0542], ["Ga", 0.0016, 0.3358, 0.0557], ["N", 0.0, 0.5, 0.0685], ["N", 0.1667, 0.8333, 0.0685], ["N", 0.0, 0.0, 0.0685], ["N", 0.1667, 0.3333, 0.0685], ["N", 0.3333, 0.6667, 0.0685], ["N", 0.3333, 0.1667, 0.0685], ["N", 0.5, 0.5, 0.0685], ["N", 0.6667, 0.8333, 0.0685], ["N", 0.5, 0.0, 0.0685], ["N", 0.6667, 0.3333, 0.0685], ["N", 0.8333, 0.6667, 0.0685], ["N", 0.8333, 0.1667, 0.0685], ["Ga", 0.0, 0.5, 0.11], ["Ga", 0.1667, 0.8333, 0.11], ["Ga", 0.0, 0.0, 0.11], ["Ga", 0.1667, 0.3333, 0.11], ["Ga", 0.3333, 0.6667, 0.11], ["Ga", 0.3333, 0.1667, 0.11], ["Ga", 0.5, 0.5, 0.11], ["Ga", 0.6667, 0.8333, 0.11], ["Ga", 0.5, 0.0, 0.11], ["Ga", 0.6667, 0.3333, 0.11], ["Ga", 0.8333, 0.6667, 0.11], ["Ga", 0.8333, 0.1667, 0.11], ["N", 0.1667, 0.6667, 0.1235], ["N", 0.3333, 1.0, 0.1235], ["N", 0.1667, 0.1667, 0.1235], ["N", 0.3333, 0.5, 0.1235], ["N", 0.5, 0.8333, 0.1235], ["N", 0.5, 0.3333, 0.1235], ["N", 0.6667, 0.6667, 0.1235], ["N", 0.8333, 1.0, 0.1235], ["N", 0.6667, 0.1667, 0.1235], ["N", 0.8333, 0.5, 0.1235], ["N", 0.0, 0.8333, 0.1235], ["N", 1.0, 0.3333, 0.1235], ["Ga", 0.1667, 0.6667, 0.1649], ["Ga", 0.3333, 1.0, 0.1649], ["Ga", 0.1667, 0.1667, 0.1649], ["Ga", 0.3333, 0.5, 0.1649], ["Ga", 0.5, 0.8333, 0.1649], ["Ga", 0.5, 0.3333, 0.1649], ["Ga", 0.6667, 0.6667, 0.1649], ["Ga", 0.8333, 1.0, 0.1649], ["Ga", 0.6667, 0.1667, 0.1649], ["Ga", 0.8333, 0.5, 0.1649], ["Ga", 0.0, 0.8333, 0.1649], ["Ga", 1.0, 0.3333, 0.1649], ["N", 0.0, 0.5, 0.1785], ["N", 0.1667, 0.8333, 0.1785], ["N", 0.0, 0.0, 0.1785], ["N", 0.1667, 0.3333, 0.1785], ["N", 0.3333, 0.6667, 0.1785], ["N", 0.3333, 0.1667, 0.1785], ["N", 0.5, 0.5, 0.1785], ["N", 0.6667, 0.8333, 0.1785], ["N", 0.5, 0.0, 0.1785], ["N", 0.6667, 0.3333, 0.1785], ["N", 0.8333, 0.6667, 0.1785], ["N", 0.8333, 0.1667, 0.1785], ["Ga", 0.0, 0.5, 0.2199], ["Ga", 0.1667, 0.8333, 0.2199], ["Ga", 0.0, 0.0, 0.2199], ["Ga", 0.1667, 0.3333, 0.2199], ["Ga", 0.3333, 0.6667, 0.2199], ["Ga", 0.3333, 0.1667, 0.2199], ["Ga", 0.5, 0.5, 0.2199], ["Ga", 0.6667, 0.8333, 0.2199], ["Ga", 0.5, 0.0, 0.2199], ["Ga", 0.6667, 0.3333, 0.2199], ["Ga", 0.8333, 0.6667, 0.2199], ["Ga", 0.8333, 0.1667, 0.2199], ["N", 0.1667, 0.6667, 0.2335], ["N", 0.3333, 1.0, 0.2335], ["N", 0.1667, 0.1667, 0.2335], ["N", 0.3333, 0.5, 0.2335], ["N", 0.5, 0.8333, 0.2335], ["N", 0.5, 0.3333, 0.2335], ["N", 0.6667, 0.6667, 0.2335], ["N", 0.8333, 1.0, 0.2335], ["N", 0.6667, 0.1667, 0.2335], ["N", 0.8333, 0.5, 0.2335], ["N", 0.0, 0.8333, 0.2335], ["N", 1.0, 0.3333, 0.2335], ["H", 0.3333, 1.0, 0.255], ["H", 0.1667, 0.1667, 0.255], ["H", 0.3333, 0.5, 0.255], ["H", 0.5, 0.8333, 0.255], ["H", 0.6667, 0.6667, 0.255], ["H", 0.6667, 0.1667, 0.255], ["H", 0.8333, 0.5, 0.255], ["H", 0.0, 0.8333, 0.255], ["H", 1.0, 0.3333, 0.255], ["O", 0.3634, 0.8966, 0.7574], ["N", 0.4926, 0.4402, 0.7373], ["O", 0.0622, 0.2385, 0.746], ["O", 0.8238, 0.5942, 0.6323], ["O", 0.6642, 0.6069, 0.8551], ["N", 0.1619, 0.3549, 0.9616], ["Pr", 0.3645, 0.1505, 0.6631], ["Hf", 0.5304, 0.8735, 0.9381], ["N", 0.1826, 0.0356, 0.7741], ["O", 0.0868, 0.8469, 0.8798], ["O", 0.0759, 0.635, 0.7466], ["N", 0.6717, 0.8618, 0.9605], ["Hf", 0.0377, 0.4013, 0.931], ["O", 0.1025, 0.4866, 0.7912], ["N", 0.8452, 0.6577, 0.9561], ["N", 0.3447, 0.6611, 0.6321], ["O", 0.213, 0.8589, 0.962], ["Hf", 0.3628, 0.5045, 0.9443], ["O", 0.3223, 0.3913, 0.7894], ["Pr", 0.8551, 0.9762, 0.7365], ["Pr", 0.5701, 0.0664, 0.8629], ["O", 0.8519, 0.1709, 0.8621], ["O", 0.9376, 0.6516, 0.8399], ["Hf", 0.1226, 0.1666, 0.9401], ["Pr", 0.886, 0.4327, 0.8647], ["Hf", 0.2339, 0.678, 0.7739], ["O", 0.5083, 0.0172, 0.9595], ["Pr", 0.7373, 0.6099, 0.7234], ["O", 0.6862, 0.8171, 0.6324], ["N", 0.8235, 0.8564, 0.9014], ["Hf", 0.4807, 0.57, 0.7662], ["O", 0.794, 0.5701, 0.8967], ["O", 0.2998, 0.9654, 0.694], ["O", 0.9758, 0.9543, 0.6996], ["O", 0.8511, 0.3673, 0.9125], ["O", 0.6316, 0.763, 0.7453], ["O", 0.9927, 0.0097, 0.6338], ["O", 0.6697, 0.6899, 0.6843], ["O", 0.1207, 0.5825, 0.9047], ["Pr", 0.2841, 0.8077, 0.6577], ["Pr", 0.1914, 0.7602, 0.8462], ["Hf", 0.3334, 0.0055, 0.7901], ["O", 0.4905, 0.5051, 0.635], ["O", 0.6717, 0.3002, 0.8459], ["Pr", 0.2446, 0.0991, 0.871], ["O", 0.0826, 0.1112, 0.8989], ["Hf", 0.1302, 0.1852, 0.7819], ["O", 0.8997, 0.7885, 0.7509], ["O", 0.3474, 0.012, 0.8347], ["O", 0.344, 0.5796, 0.6838], ["O", 0.9737, 0.4957, 0.9598], ["Hf", 0.6435, 0.0806, 0.6662], ["Pr", 0.5522, 0.3798, 0.8185], ["N", 0.3111, 0.1813, 0.9559], ["Pr", 0.4804, 0.8161, 0.7232], ["Hf", 0.2876, 0.5707, 0.8829], ["O", 0.476, 0.0166, 0.6344], ["Hf", 0.8626, 0.1059, 0.8191], ["O", 0.0468, 0.5234, 0.6346], ["O", 0.4379, 0.3208, 0.8628], ["O", 0.166, 0.7975, 0.7991], ["N", 0.3366, 0.6108, 0.747], ["N", 0.3653, 0.6822, 0.9548], ["Pr", 0.8567, 0.4399, 0.668], ["O", 0.3571, 0.6846, 0.8086], ["Hf", 0.7676, 0.4603, 0.936], ["O", 0.9401, 0.6632, 0.6917], ["Pr", 0.5341, 0.2495, 0.734], ["O", 0.392, 0.7742, 0.8725], ["Pr", 0.9879, 0.1477, 0.6696], ["O", 0.2388, 0.2379, 0.6834], ["N", 0.9909, 0.9854, 0.9592], ["O", 0.2086, 0.4024, 0.9103], ["Pr", 0.5652, 0.7381, 0.834], ["O", 0.1311, 0.5135, 0.8519], ["Hf", 0.8616, 0.0614, 0.8955], ["O", 0.1715, 0.8899, 0.6318], ["O", 0.4694, 0.5799, 0.9056], ["O", 0.8392, 0.2229, 0.792], ["O", 0.9352, 0.1881, 0.9285], ["O", 0.9204, 0.0167, 0.786], ["Pr", 0.1079, 0.8459, 0.7262], ["O", 0.3703, 0.5158, 0.8505], ["Hf", 0.5607, 0.4812, 0.8869], ["Pr", 0.0801, 0.7493, 0.9279], ["O", 0.6511, 0.9728, 0.8283], ["O", 0.3991, 0.0701, 0.901], ["O", 0.156, 0.3148, 0.6313], ["O", 0.5706, 0.3543, 0.9168], ["O", 0.6487, 0.3041, 0.9632], ["Hf", 0.4653, 0.1649, 0.9383], ["O", 0.4946, 0.2016, 0.7837], ["O", 0.7593, 0.4051, 0.7348], ["O", 0.5144, 0.8629, 0.6746], ["O", 0.6498, 0.99, 0.9037], ["N", 0.0901, 0.2298, 0.8219], ["Pr", 0.8849, 0.7958, 0.6586], ["O", 0.6215, 0.6109, 0.7981], ["N", 0.8085, 0.1863, 0.6394], ["O", 0.7643, 0.0664, 0.6999], ["N", 0.5998, 0.2315, 0.6801], ["Hf", 0.8156, 0.822, 0.9431], ["Pr", 0.9505, 0.8162, 0.7982], ["Hf", 0.2137, 0.4443, 0.8203], ["O", 0.8667, 0.8845, 0.839], ["Hf", 0.192, 0.4806, 0.6521], ["O", 0.0512, 0.3911, 0.6848], ["Pr", 0.9414, 0.3785, 0.755], ["Hf", 0.5249, 0.6791, 0.6564], ["O", 0.5201, 0.508, 0.9631], ["Pr", 0.2639, 0.3978, 0.7168], ["Hf", 0.8702, 0.7556, 0.8691]]}, "definitions": "The barrier for holes is the channel's valence edge less the insulator's, and that for electrons is the insulator's conduction edge less the channel's. By our own rule, the glass's valence edge passes over one filled level for every 20 anions, which in oxides usually puts it 0.2 to 0.7 eV under the highest, and with nitrogen can put it further. Its conduction edge passes over up to as many empty levels that are spread over fewer than ten atoms.", "run_times": ["r²SCAN and HSE06 on the channel's crystal in our DFT code (4 atoms): 11 s on 16 vCPUs (Intel Xeon).", "melt, quench and vibrations of the glass with PET-MAD, 6 runs (98 atoms): 1,657 to 2,570 s each on 4 vCPUs (AMD EPYC).", "r²SCAN relaxation of the glass in our DFT code, 6 runs (98 atoms): 226 to 1,152 s each on 16 vCPUs (Intel Xeon).", "levels of the glass in our DFT code, once with HSE06 and twice with dielectric-dependent PBE0, 6 runs (98 atoms): 618 to 1,307 s each on 16 vCPUs (Intel Xeon).", "melt and quench of the insulator on the channel with PET-MAD, 10 runs (280 atoms): 1,092 to 2,115 s each on 16 vCPUs (AMD EPYC).", "r²SCAN relaxation of the stack in our DFT code, 10 runs (370 atoms): 598 to 1,715 s each on 16 vCPUs (Intel Xeon)."]}